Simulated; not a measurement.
{"material": "AlN with P on 4.17% of the anion sites, stress-free", "series": ["AlN with n P on anion sites, in a cell of 48 formula units, stress-free: the number n changes", "Wurtzites with 2 P on anion sites, in a cell of 48 formula units, stress-free: the host changes"], "method": "Plane-wave PAW DFT in our DFT code, with static nuclei, in a neutral periodic cell of 48 formula units, Al48P2N46. Structures were searched with the learned potential PET-MAD, which also proposed the steps, and relaxed on r²SCAN+rVV10's forces at the k-point (¼, ¼, ¼). Values in r²SCAN, PBEsol and LDA are each relaxed again in that functional, on its own lattice, and HSE06's are single points on the r²SCAN+rVV10 structures. Energies, gaps and charges are taken on four k-points that include Γ, after a search for lower electronic states, which also tries spin in the main method, and in the others if the gap is narrow. A gap is between the last filled and the first empty level there, a defect's included. The smooth cutoff is centred at 570 eV, or 510 eV in HSE06. The cell's size and c/a are free, and it keeps its hexagonal shape. Coordinations are Hoppe's effective ones, with their weighted bond lengths. The dopants' and vacancies' sites aren't searched again in the reversed state, so it can differ in energy. Uniform reversal is a climbing elastic band on which the columns of atoms along c are held in step. The atoms are otherwise free. A barrier is its top over the starting state. That top wasn't tested for a second unstable direction, so a lower way may lie beside it. The polarisation is half the charge that a reversal moves along c, by Berry phases. Those phases, and the images' and the reversed state's energies, are at (¼, ¼, ¼). The steepest slope is the field along c at which the band's own path would run downhill throughout. Nothing is relaxed in a field, so it only estimates the intrinsic coercive field. Real films switch by nuclei and moving walls, at lower fields. The free path holds no atoms, and its barrier depends on the cell's size. It was searched with PET-MAD, on which its way between the saddles rests. The other methods have only the saddle that is highest in the main one.", "known_errors": ["The checks against measurements give mean differences, for r²SCAN+rVV10 unless another method is named. Our marks were set beforehand. A value's is in brackets, and changes between compositions or stresses have to be within 50% of their size, with 80% going the right way.", "The polarisation, against the remanent one of AlScN, AlBN, AlYN, AlGdN, GaScN and ZnMgO films: 7% off on 15 values (mark 10%); the changes are 37% off; 6 of 6 go the right way. This met our marks.", "The steepest slope of a uniform reversal's energy against its polarisation, in stress-free cells, against alloy films' coercive fields: 4.0 times as large on 9 values (mark 50%). This missed our marks. In clamped AlScN it's 6 times. Films switch by nuclei and moving walls.", "That slope's relative changes, against those of coercive fields: the changes are 39% off; 12 of 14 go the right way. This met our marks.", "Barriers have no measured values. Other dopants weren't checked, nor the effects of vacancies.", "VASP's r²SCAN+rVV10 differs by 1% on 6 barriers (of 228 meV per formula unit on average).", "In undoped crystals, on 24 barriers (of 409 meV per formula unit on average), the differences from the RPA are 3% for r²SCAN+rVV10, 4% for r²SCAN, 8% for PBEsol, 4% for LDA and 2% for HSE06.", "The free path is searched twice, the second time harder, and the lower sound one is kept. ", "Our DFT code warns that the Berry phases' mesh is coarse, but 2×2×4 k-points changed 7 polarisations by 0.2% at most.", "Another quasi-random arrangement of the dopants changed 12 uniform barriers by 4% on average, and 19 meV per formula unit at most."], "starting_state": {"r²SCAN+rVV10": {"a_A": 3.136, "c_A": 5.018, "c_over_a": 1.6, "mean_u": 0.3822, "least_and_most_buckling_of_a_column_A": [0.19, 0.65], "volume_per_cation_site_A3": 21.36, "by_element": {"Al": {"coordination": 3.9, "bond_A": 1.899, "bader_charge_e": 2.49}, "N": {"coordination": 4.0, "bond_A": 1.896, "bader_charge_e": -2.5}, "P": {"coordination": 4.2, "bond_A": 2.249, "bader_charge_e": -2.38}}}, "gap_eV": {"r²SCAN+rVV10": 4.09, "HSE06": 4.71}}, "uniform_reversal": {"by the layered hexagonal structure": {"motion": "Each buckled layer flattens, and buckles the other way.", "barrier_meV_per_formula_unit": {"r²SCAN+rVV10": 291.7, "r²SCAN": 300.7, "PBEsol": 254.8, "LDA": 255.2, "HSE06": 291.1}, "polarisation_uC_per_cm2": {"r²SCAN+rVV10": 130.7, "r²SCAN": 130.5, "PBEsol": 129.6, "LDA": 131.7}, "steepest_slope_as_a_field_there_and_back_MV_per_cm": {"r²SCAN+rVV10": [36.7, 36.8], "r²SCAN": [37.4, 37.4], "PBEsol": [32.3, 32.4], "LDA": [33.1, 33.1]}, "reversed_state's_energy_meV_per_formula_unit": {"r²SCAN+rVV10": 0.0, "r²SCAN": 0.0, "PBEsol": 0.0, "LDA": 0.0}, "r²SCAN+rVV10": {"anions'_mean_travel_against_the_cations_A": 1.182, "effective_charge_of_an_anion_over_that_travel_e": -2.95, "images": {"charge_switched_uC_per_cm2": [0.0, 7.8, 18.3, 33.8, 56.7, 88.4, 130.9, 173.3, 205.0, 227.6, 243.1, 253.6, 261.4], "energy_meV_per_formula_unit": [0.0, 20.2, 70.1, 143.0, 223.4, 279.6, 292.0, 279.3, 222.7, 142.8, 70.1, 20.1, 0.0], "largest_force_left_eV_per_A": 0.07}}, "top": {"r²SCAN+rVV10": {"a_A": 3.312, "c_A": 4.237, "c_over_a": 1.279, "mean_u": 0.5001, "least_and_most_buckling_of_a_column_A": [0.0, 0.0], "volume_per_cation_site_A3": 20.13, "by_element": {"Al": {"coordination": 4.5, "bond_A": 1.955, "bader_charge_e": 2.52}, "N": {"coordination": 4.5, "bond_A": 1.949, "bader_charge_e": -2.52}, "P": {"coordination": 4.9, "bond_A": 2.176, "bader_charge_e": -2.48}}}, "gap_eV": {"r²SCAN+rVV10": 3.44, "HSE06": 4.09}}}}, "lowest_free_path_found": {"search": "PET-MAD relaxed 10 paths, towards 1 reversed state. The one that was kept, by its r²SCAN+rVV10 top, began as the route by the layered hexagonal structure, taken by single columns. It has 21 high summits in PET-MAD, of which r²SCAN+rVV10 refined 1.", "barrier_meV_per_formula_unit": {"r²SCAN+rVV10": 93.5, "r²SCAN": 90.1, "PBEsol": 91.4, "LDA": 94.6, "HSE06": 91.0}, "r²SCAN+rVV10": {"barrier_eV_per_cell": 4.49, "barrier_over_the_lowest_uniform_one": 0.32, "columns_at_the_top": {"under a fifth of the way": 7, "on their way": 1, "over four fifths of the way": 16}}, "top": {"r²SCAN+rVV10": {"a_A": 3.149, "c_A": 5.071, "c_over_a": 1.61, "mean_u": 0.5475, "least_and_most_buckling_of_a_column_A": [-0.64, 0.68], "volume_per_cation_site_A3": 21.77, "by_element": {"Al": {"coordination": 3.8, "bond_A": 1.895, "bader_charge_e": 2.49}, "N": {"coordination": 3.9, "bond_A": 1.891, "bader_charge_e": -2.5}, "P": {"coordination": 4.1, "bond_A": 2.239, "bader_charge_e": -2.38}}}, "gap_eV": {"r²SCAN+rVV10": 3.86, "HSE06": 4.42}}}, "changes": {"from": "AlN, stress-free", "the barrier to uniform reversal by the layered hexagonal structure, in meV per formula unit": {"r²SCAN+rVV10": 65.5, "r²SCAN": 65.9, "PBEsol": 60.3, "LDA": 61.1, "HSE06": 67.5, "methods_agree_on_the_sign": "yes"}, "the barrier on the lowest free path found, in meV per formula unit": {"r²SCAN+rVV10": -1.5, "r²SCAN": -1.3, "PBEsol": -1.1, "LDA": -1.4, "HSE06": -1.0, "methods_agree_on_the_sign": "too close to tell"}, "the polarisation that reverses by the layered hexagonal structure, in μC/cm²": {"r²SCAN+rVV10": -4.3, "r²SCAN": -4.2, "PBEsol": -4.2, "LDA": -4.3, "methods_agree_on_the_sign": "yes"}}, "r²SCAN+rVV10_structure_at_the_top_by_the_layered_hexagonal_structure": {"cell_A": [[9.937, 0.0, 0.0], [0.0, 11.475, 0.0], [0.0, 0.0, 8.473]], "fractional_positions": {"Al": "0.0025 0.0004 0.9705; 0.1667 0.2480 0.9705; 0.9998 0.1671 0.2205; 0.1667 0.4132 0.2205; 0.0025 0.0004 0.4705; 0.1667 0.2480 0.4705; 0.9998 0.1671 0.7205; 0.1667 0.4132 0.7205; 0.0034 0.4993 0.9705; 0.1667 0.7505 0.9705; 0.0048 0.6627 0.2205; 0.1667 0.9165 0.2205; 0.0034 0.4993 0.4705; 0.1667 0.7505 0.4705; 0.0048 0.6627 0.7205; 0.1667 0.9165 0.7205; 0.3309 0.0004 0.9705; 0.4966 0.2556 0.9705; 0.3335 0.1671 0.2205; 0.4967 0.4229 0.2205; 0.3309 0.0004 0.4705; 0.4966 0.2556 0.4705; 0.3335 0.1671 0.7205; 0.4967 0.4229 0.7205; 0.3299 0.4993 0.9705; 0.4971 0.7440 0.9705; 0.3286 0.6628 0.2205; 0.4757 0.9023 0.2205; 0.3299 0.4993 0.4705; 0.4971 0.7440 0.4705; 0.3286 0.6628 0.7205; 0.4757 0.9023 0.7205; 0.6667 0.9970 0.9706; 0.8367 0.2556 0.9705; 0.6667 0.1975 0.2205; 0.8366 0.4228 0.2205; 0.6667 0.9970 0.4706; 0.8367 0.2556 0.4705; 0.6667 0.1975 0.7205; 0.8366 0.4228 0.7205; 0.6667 0.5003 0.9705; 0.8362 0.7440 0.9705; 0.6667 0.6655 0.2205; 0.8576 0.9023 0.2205; 0.6667 0.5003 0.4705; 0.8362 0.7440 0.4705; 0.6667 0.6655 0.7205; 0.8576 0.9023 0.7205", "N": "0.0061 0.0013 0.2206; 0.1667 0.2479 0.2206; 0.9991 0.1665 0.4706; 0.1667 0.4133 0.4706; 0.0061 0.0013 0.7206; 0.1667 0.2479 0.7206; 0.9991 0.1665 0.9706; 0.1667 0.4133 0.9706; 0.0044 0.4991 0.2206; 0.1667 0.7508 0.2206; 0.0040 0.6640 0.4706; 0.1667 0.9160 0.4706; 0.0044 0.4991 0.7206; 0.1667 0.7508 0.7206; 0.0040 0.6640 0.9706; 0.1667 0.9160 0.9706; 0.3273 0.0013 0.2206; 0.4928 0.2591 0.2206; 0.3342 0.1665 0.4706; 0.4980 0.4220 0.4706; 0.3273 0.0013 0.7206; 0.4928 0.2591 0.7206; 0.3342 0.1665 0.9706; 0.4980 0.4220 0.9706; 0.3289 0.4992 0.2206; 0.4957 0.7404 0.2206; 0.3294 0.6641 0.4706; 0.4887 0.9083 0.4706; 0.3289 0.4992 0.7206; 0.4957 0.7404 0.7206; 0.3294 0.6641 0.9706; 0.4887 0.9083 0.9706; 0.8405 0.2591 0.2206; 0.6666 0.1829 0.4706; 0.8353 0.4219 0.4706; 0.8405 0.2591 0.7206; 0.6666 0.1829 0.9706; 0.8353 0.4219 0.9706; 0.6667 0.4999 0.2206; 0.8376 0.7404 0.2206; 0.6667 0.6665 0.4706; 0.8447 0.9083 0.4706; 0.6667 0.4999 0.7206; 0.8376 0.7404 0.7206; 0.6667 0.6665 0.9706; 0.8447 0.9083 0.9706", "P": "0.6667 0.0041 0.2206; 0.6667 0.0041 0.7206"}}, "run_times": ["one route's r²SCAN+rVV10 relaxations and elastic bands in our DFT code, with starts and steps from PET-MAD (96 atoms): 1,059 s on 8 vCPUs (Intel Xeon Platinum 8488C).", "a search for paths with PET-MAD, and its r²SCAN+rVV10 saddles in our DFT code, 2 runs (96 atoms): 2,501 to 6,779 s each on 16 vCPUs (AMD EPYC 9755).", "r²SCAN+rVV10 single points in our DFT code, with a search for lower electronic states and Bader charges (96 atoms): 335 s on 8 vCPUs (AMD EPYC 9755).", "the phases, bands and saddle relaxed again in r²SCAN, in our DFT code, with steps from PET-MAD (96 atoms): 358 s on 8 vCPUs (AMD EPYC 9755).", "r²SCAN single points in our DFT code, with a search for lower electronic states (96 atoms): 90 s on 8 vCPUs (AMD EPYC 9755).", "the phases, bands and saddle relaxed again in PBEsol, in our DFT code, with steps from PET-MAD (96 atoms): 281 s on 8 vCPUs (AMD EPYC 9755).", "PBEsol single points in our DFT code, with a search for lower electronic states (96 atoms): 61 s on 8 vCPUs (AMD EPYC 9755).", "the phases, bands and saddle relaxed again in LDA, in our DFT code, with steps from PET-MAD (96 atoms): 214 s on 8 vCPUs (AMD EPYC 9755).", "LDA single points in our DFT code, with a search for lower electronic states (96 atoms): 53 s on 8 vCPUs (AMD EPYC 9755).", "HSE06 single points in our DFT code, with a search for lower electronic states (96 atoms): 28 s on one H100.", "r²SCAN+rVV10 single points in our DFT code, with a search for lower electronic states and Berry phases (96 atoms): 172 s on 8 vCPUs (AMD EPYC 9755).", "r²SCAN single points in our DFT code, with a search for lower electronic states and Berry phases (96 atoms): 126 s on 8 vCPUs (AMD EPYC 9755).", "PBEsol single points in our DFT code, with a search for lower electronic states and Berry phases (96 atoms): 77 s on 8 vCPUs (AMD EPYC 9755).", "LDA single points in our DFT code, with a search for lower electronic states and Berry phases (96 atoms): 71 s on 8 vCPUs (AMD EPYC 9755)."]}